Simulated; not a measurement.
{"formula": "V2Pd4Pt3", "space_group": "C2/m", "property": "magnetic ground state among collinear orders", "method": {"name": "r²SCAN", "program": "dft", "known_error": "On metals of V to Ni other than oxides and halides in our tests, it told rightly whether a magnet has a net moment or is an antiferromagnet in 82 of 96, made strong magnets' net moments 14% too large on average, and gave moments to 13 of 22 that have no magnetic order. Its competing phases and elements may have used any of our builds. Put on one zero, their energies agreed within 0.13 meV per atom in nine of ten, but about one magnetic run in fifty ended in another state."}, "notes": ["The moments are spins alone, and a site's is that within a sphere whose radius is about 0.4 of its atom's shortest bond.", "A label such as Pt1 counts that element's sites, in the structure's order.", "The values with spin–orbit coupling rest on a further run, with no atom moved and the spins started along c. All the others leave it out.", "Plain r²SCAN's moments in the antiferromagnetic metals that we tested were about right where the measured ones are large, but 1 to 2 μB too high where those are about 2 μB or less. Plain r²SCAN also gives moments, small or large, to many metals that have no magnetic order."], "caution": "Some of these results are doubtful; see the notes after them.", "values": {"magnetic_order": "antiferromagnetic", "kind_of_order_is_decided_in_this_method": true, "net_moment_μB_per_formula_unit": 0.0, "site_moments_μB": {"V": [1.29, -1.29], "Pt1": [0.07, -0.07], "Pt2": [0.04, -0.04]}, "with_spin_orbit": {"sizes_of_spin_moments_μB": {"V": 1.27}}, "without_it_on_the_same_k_points": {"sizes_of_spin_moments_μB": {"V": 1.29}}, "list_of_orders": [{"order": "the ground state's order (spins opposed in all of the V–V pairs at 3.83 Å, all at 3.95 Å and none at 5.98 Å)", "energy_meV_per_magnetic_atom": -28}, {"order": "spins opposed in all of the V–V pairs at 3.83 Å, all at 3.95 Å and all at 5.98 Å", "energy_meV_per_magnetic_atom": -21}, {"order": "spins opposed in all of the V–V pairs at 3.83 Å, none at 3.95 Å and all at 5.98 Å", "energy_meV_per_magnetic_atom": -19.8}, {"order": "spins opposed in none of the V–V pairs at 3.83 Å, all at 3.95 Å and all at 5.98 Å", "energy_meV_per_magnetic_atom": -17.7}, {"order": "parallel spins (0.2 μB on V)", "energy_meV_per_magnetic_atom": 0}]}, "structure": {"cell": {"a": 8.792, "b": 3.86, "c": 8.235, "beta": 109.73}, "sites": [["V", "4i", 0.3308, 0, 0.7723], ["Pd", "4i", 0.0015, 0, 0.6714], ["Pd", "4i", 0.3331, 0, 0.1075], ["Pt", "2a", 0, 0, 0], ["Pt", "4i", 0.328, 0, 0.4402]], "relaxed_in": "r²SCAN", "starting_structure": "a calculated one from the Alexandria database"}, "ground_state": {"method": "r²SCAN", "program": "dft", "energy_above_hull_meV_per_atom": 44}, "notes_on_the_results": {"notes": ["By their coarse meshes of k-points, the list's energies can be several meV off.", "Spins are opposed in all of the V–V pairs at 3.86 Å and in all at 3.92 Å. The spins form (110) layers 1.2 to 2.3 Å apart, two up and two down.", "This is the lowest state found from 14 collinear starts. The list's distances and energies, per V, are from rougher runs with fewer k-points, on the structure relaxed from parallel spins. With the two compared states relaxed and with the full k-points, this state lies 35 meV per V below parallel spins. The list leaves out further states, from −17.1 up."]}}